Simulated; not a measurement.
{"formula": "RbLi2NbS4", "space_group": "I-42m", "property": "refractive index and optical absorption", "method": {"name": "r²SCAN+rVV10 by independent particles, moved to HSE06's gap, without excitons, local fields, phonons or spin–orbit coupling", "program": "dft", "known_error": "In our tests on 54 crystals with direct gaps over 1.2 eV, it missed the refractive index measured below the gap by 3% on average, while Abbe numbers were about a quarter too high, and absorption near the edge was often only half the measured."}, "notes": ["The onsets share the error of HSE06's gap. In our tests on 150 semiconductors to which it gave 1 to 4 eV, HSE06 missed the measured gap by 0.3 eV on average, and was up to about 1 eV too narrow in ionic ones.", "Coordinates of k are in the reciprocal axes of the conventional cell.", "The remaining notes are on the crystal's structure and ground state.", "The gap in r²SCAN+rVV10 is typically 20 to 30% too narrow, by our tests."], "values": {"refractive_index_at_long_wavelengths": 2.22, "electronic_permittivity": 4.91, "refractive_index_at_589_nm": 2.37, "refractive_index_at_589_nm_by_polarisation": {"across c": 2.36, "along c": 2.4}, "birefringence_at_long_wavelengths": 0.026, "birefringence_at_589_nm": 0.043, "abbe_number": 9.3, "onset_of_direct_absorption_at_1_per_μm_eV": 3.07, "onset_above_band_gap_eV": 0.0, "onset_of_direct_absorption_at_10_per_μm_eV": 3.32, "direct_absorption_at_589_nm_per_μm": 0, "efficiency_of_an_ideal_solar_cell_0.5_μm_thick_by_direct_absorption_percent": 3.8}, "structure": {"cell": {"a": 6.74, "c": 8.549}, "sites": [["Rb", "2a", 0, 0, 0], ["Li", "4d", 0, 0.5, 0.25], ["Nb", "2b", 0, 0, 0.5], ["S", "8i", 0.1935, 0.1935, 0.3426]], "relaxed_in": "r²SCAN+rVV10", "starting_structure": "a calculated one from the Alexandria database"}, "ground_state": {"method": "r²SCAN+rVV10", "program": "dft", "energy_above_hull_meV_per_atom": 48, "magnetic_order": "none"}, "notes_on_the_results": {"notes": ["Every transition is moved up by 0.63 eV, which makes the least direct gap 3.07 eV, as in HSE06. That is also its band gap.", "The transition across r²SCAN+rVV10's least direct gap, at a point near k = (0.03, 0.02, 1), is allowed: its Kane energy 2|p|²/m is 1.53 eV, as a mean over polarisations (0.67 across c and 3.2 along c). That is summed over the 3 transitions within about 0.03 eV of the lowest.", "The polarisations' onsets lie close together: their spread, from where one reaches 1 per μm to where all do, is 0.04 eV.", "Up to 10 eV, the mean ε₂, smoothed by 0.1 eV, has peaks of 4.8 at 3.6 eV, 7.2 at 4.7 eV, 7.1 at 6.1 eV and 3.6 at 9.1 eV.", "Sunlight (AM1.5G) offers 1.5 mA/cm² above the band gap of 3.07 eV, of which a film 500 nm thick on a mirror, with no reflection at its front, absorbs 1.5. With only the radiative loss of a perfect absorber with that gap, a film's efficiency would be 3.8%."]}, "run_times": {"this_property": ["HSE06 single point with band energies (8 atoms, 75 k-points, bands at 6 k-points): 27 s on 16 vCPUs (Intel Xeon).", "r²SCAN+rVV10 single point with independent-particle optics (8 atoms, 5×5×5 k-mesh, 68 bands, k·p interpolation between the k-points): 49 s on 4 vCPUs (Intel Xeon).", "r²SCAN+rVV10 single point with independent-particle optics (8 atoms, 5×5×5 k-mesh, 1 k-point for the optics, 20 empty bands): 29 s on 4 vCPUs (Intel Xeon).", "Together these used 12 vCPU-minutes."]}}